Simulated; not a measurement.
{"formula": "Rb2TiP2", "space_group": "Ibam", "property": "orbital make-up of the electronic states", "method": {"name": "r²SCAN+rVV10, with Löwdin's projections of the states", "program": "our DFT code", "known_error": "In our tests on 61 crystals, our DFT code and VASP agreed within 0.05 eV on a centre and 1 point on a share nine times in ten, but another choice of orbitals often changes a share by 10 to 60% of itself, and typically moves a centre by 0.1 eV, or by 0.3 for an early metal's d and 0.7 for a metal's p."}, "notes": ["Our DFT code projects the states on free atoms' orbitals, made orthogonal by Löwdin's method, and our own script averages over energy, so counts and shares are approximate.", "A shell's centre is the mean energy of the middle 80% of its filled states, over all its element's atoms, and its marks are the means around their 10% and 90% points. Its count includes its share of the bonds, so a formally empty shell has one too.", "Energies are from the valence-band top, and states are counted down to −17 eV. A shell may have gaps between its marks, so its centre is a mean and needn't be a level. Weight in a distant band can pull a mark far out, and the centre too.", "The shares of the highest filled and the lowest empty state are means over any states that are degenerate with them. Those within 0.3 eV can differ, since a flatter band nearby can outweigh that state.", "The rest of the states lies in shells that aren't named, such as most elements' outer s, or in no orbital, as between the atoms. Most metals' empty p shells aren't projected on, so their neighbours' counts and shares take in part of that weight.", "These states are calculated without spin–orbit coupling, which would split Rb 4p."], "caution": "The crystal's structure or ground state is in some doubt; see the notes after the results.", "structure": {"cell": {"a": 7.28, "b": 13.443, "c": 6.388}, "sites": [["Rb", "8j", 0.1444, 0.3473, 0], ["Ti", "4a", 0, 0, 0.25], ["P", "8j", 0.1722, 0.0937, 0]], "relaxed_in": "r²SCAN+rVV10", "starting_structure": "a calculated one from the Alexandria database"}, "values": {"filled_shells": {"Rb 4p": {"electrons_per_atom": 6.0, "centre_eV": -11.95, "lower_mark_eV": -12.2, "upper_mark_eV": -11.8}, "Ti 3d": {"electrons_per_atom": 2.7, "centre_eV": -1.95, "lower_mark_eV": null, "upper_mark_eV": -1.3}, "P 3p": {"electrons_per_atom": 4.3, "centre_eV": -1.85, "lower_mark_eV": -2.8, "upper_mark_eV": -1.0}}, "shares_within_0.3_eV_of_the_valence_band_top_percent": {"P 3p": 91, "Ti 3d": 6, "the rest": 4}, "shares_within_0.3_eV_of_the_conduction_band_bottom_percent": {"Ti 3d": 82, "P 3p": 5, "the rest": 13}, "shares_of_the_highest_filled_state_percent": {"P 3p": 97, "Ti 3d": 1, "the rest": 2}, "shares_of_the_lowest_empty_state_percent": {"Ti 3d": 81, "P 3p": 1, "the rest": 18}}, "ground_state": {"method": "r²SCAN+rVV10", "program": "our DFT code", "energy_above_hull_meV_per_atom": 0, "magnetic_order": "none"}, "notes_on_the_results": {"notes": ["Part of Ti 3d lies far down, among the s bands, which pull its lower mark down to −5.4 eV, so that isn't given as a value.", "The highest energy at which Rb 4p holds most of the states is −11.71 eV, and the next band begins 1.60 eV above that.", "The remaining notes are on the crystal's structure and ground state.", "At its size, the gap in r²SCAN+rVV10 is typically 20 to 40% too narrow, by our tests, and can be under half the real one."]}, "run_times": {"this_property": ["Our DFT code, r²SCAN+rVV10 single point with density of states (10 atoms, 5×5×5 k-mesh, 10×10×10 k-mesh for the density of states): 23 s on 16 vCPUs (Intel Xeon)."]}}